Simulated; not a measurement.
{"formula": "ZnO", "space_group": "P6_3mc", "property": "a dopant's or impurity's charge states, levels and formation energy", "of": {"defect": "Nb on Zn's site"}, "series": ["Guests on Zn's site in ZnO (P6_3mc)", "Nb on Zn's site in different crystals"], "results": {"r²SCAN": {"method": {"name": "r²SCAN supercell at one k-point, searched from several starting structures in PBEsol, corrected for its size, and set against HSE06's band edges, with the energies of the states that are stable or nearly so from a larger supercell of 140 atoms", "program": "VASP 6.6.1 for the supercells and the alignment of the band edges, and our DFT code for the host's permittivities, gap in HSE06 and competing phases, with our own scripts for the search, the relaxations and the size correction", "known_error": "As it's run here, against 33 measured levels of 4d and 5d metals on a site (21 in Si or Ge), this method was 0.18 eV off on average, or 14% of the gap (35% at worst), and mostly too high, where guessing mid-gap is 26% off. Any that it didn't find in the gap (5) count as at its edge. That passed our mark. The tests of the method as it's run here weren't blind: the calculation, and our rules for which values count, were refined after results on those cases had been seen, though nothing was fitted to them. Formation energies were checked only for 8 interstitial 3d metals in Si, and were 0.43 eV (16%) from measured ones on average, and mostly too low.", "formation_energies": "They are VASP's, all lowered by 0.12 eV, which is our DFT code's difference from it on single points at a charge of +3, each with its own elements. That is because VASP's PAW files here are lighter."}, "values": {"host_band_gap_in_HSE06_eV": 2.54, "stable_charges": [3, 2, 1], "further_charges_may_be_stable": true, "transition_levels": [{"charges": "+3/+2", "rests_on": "the carrier's orbital in the distorted cell without it, which avoids self-interaction", "above_valence_band_eV": 1.89, "below_conduction_band_eV": 0.65, "kind": "electron localised at the defect"}, {"charges": "+2/+1", "above_valence_band_eV": null, "below_conduction_band_eV": null}], "formation_energy_with_fermi_level_at_valence_band_top_eV": {"+3": -7.19, "+2": -5.3, "+1": null}, "formation_energy_with_fermi_level_in_mid_gap_eV": -3.38, "growth_for_these_energies": {"chemical_potentials_from_elements_at_0_K_eV": {"Nb": 0.0, "Zn": 0.0}}, "unpaired_electrons": {"+3": 0, "+2": 1}}, "bader_charges": {"method": "Bader's partition of r²SCAN's density in our DFT code, on VASP's structures and spins, in units of e. They are usually much smaller than formal charges.", "by_the_cell's_charge": {"+3": {"guest": 2.72, "atom_that_it_replaces": 1.29, "nearest_neighbours": [{"element": "O", "count": 4, "mean_charge": -1.2, "in_the_perfect_crystal": -1.29}]}}}, "second_code": {"method": "Our DFT code repeated the stable states in r²SCAN as single points on VASP's structures and spins, with its own PAW files and its own energies of the elements. It then searched each for a lower electronic state, with the spin free and the atoms held. The structures, the band edges, any change in a larger supercell and any hydrogen-like estimate are taken from the first calculation, so those aren't checked. For a localised carrier only the closed shell at its structure was repeated, since its energy is taken from that.", "levels_above_valence_band": {"(+3/+2)": {"VASP_eV": 1.89, "dft_eV": 1.93, "difference_as_percent_of_the_gap": 1.7}}, "formation_energy_from_the_elements_in_mid_gap": {"VASP_eV": -3.26, "dft_eV": -3.38, "difference_as_percent": -3.7}, "search_by_charge": {"+3": "It found no state more than 0.05 eV lower."}}}, "HSE06": {"method": {"name": "HSE06 supercell at one k-point, with the atoms relaxed from where r²SCAN left them after a search in PBEsol, and corrected for its size, with r²SCAN's changes of energy in a larger supercell of 140 atoms", "program": "Our DFT code, after the semilocal runs in VASP 6.6.1, with our own scripts for the search, the relaxations and the size correction", "known_error": "As it's run here, against 33 measured levels of 4d and 5d metals on a site (21 in Si or Ge), this method was 0.12 eV off on average, or 10% of the gap (32% at worst), and mostly too high, where guessing mid-gap is 26% off. Any that it didn't find in the gap (6) count as at its edge. That passed our mark. The tests of the method as it's run here weren't blind: the calculation, and our rules for which values count, were refined after results on those cases had been seen, though nothing was fitted to them."}, "values": {"host_band_gap_eV": 2.54, "stable_charges": null, "transition_levels": [{"charges": "+3/+2", "above_valence_band_eV": 2.2, "below_conduction_band_eV": 0.34}, {"charges": "+2/+1", "above_valence_band_eV": null, "below_conduction_band_eV": null}, {"charges": "+1/0", "above_valence_band_eV": null, "below_conduction_band_eV": null}], "capture_of_a_carrier": {"charge_before": 2, "captures": "hole", "zero_phonon_line_eV": 2.2, "relaxation_energy_eV": 1.13, "mean_phonon_energy_meV": 71, "huang_rhys_factor": 15.8, "classical_barrier_to_nonradiative_capture_eV": 0.25, "emission_peak_if_radiative_eV": 1.07, "emission_width_at_300_K_eV": 0.71}}}, "DD-RSH-CAM": {"method": {"name": "DD-RSH-CAM supercell at one k-point, with the atoms relaxed from where r²SCAN left them after a search in PBEsol, and corrected for its size, with r²SCAN's changes of energy in a larger supercell of 140 atoms", "program": "Our DFT code, after the semilocal runs in VASP 6.6.1, with our own scripts for the search, the relaxations and the size correction", "known_error": "As it's run here, against 31 measured levels of 4d and 5d metals on a site (21 in Si or Ge), this method was 0.17 eV off on average, or 13% of the gap (32% at worst), and mostly too high, where guessing mid-gap is 25% off. Any that it didn't find in the gap (6) count as at its edge. That passed our mark. It gave no value for 2 more. The tests of the method as it's run here weren't blind: the calculation, and our rules for which values count, were refined after results on those cases had been seen, though nothing was fitted to them."}, "values": {"host_band_gap_eV": 3.94, "stable_charges": null, "transition_levels": [{"charges": "+3/+2", "above_valence_band_eV": 3.13, "below_conduction_band_eV": 0.81}, {"charges": "+2/+1", "above_valence_band_eV": null, "below_conduction_band_eV": null}, {"charges": "+1/0", "above_valence_band_eV": null, "below_conduction_band_eV": null}], "capture_of_a_carrier": {"charge_before": 2, "captures": "hole", "zero_phonon_line_eV": 3.13, "relaxation_energy_eV": 1.38, "mean_phonon_energy_meV": 78, "huang_rhys_factor": 17.8, "classical_barrier_to_nonradiative_capture_eV": 0.55, "emission_peak_if_radiative_eV": 1.75, "emission_width_at_300_K_eV": 0.81}}}}, "formation_energy_from_the_elements_in_mid_gap": {"about": "The guest comes from its element at 0 K, and any atom that it replaces returns to its own, so no compound limits their chemical potentials. The Fermi level is in the middle of HSE06's gap, and each method has its own lowest charge there. The elements have r²SCAN's structures and magnetic orders in each method, but for weak moments and moves worth under 0.05 eV, and any change that r²SCAN found in a larger supercell is added in each. Unless it's noted otherwise, the r²SCAN and rev-vdW-DF2 values are VASP's, shifted by our DFT code's difference from it on single points in r²SCAN. The HSE06 value comes from the same code and supercells as its levels, with no dispersion forces. The rev-vdW-DF2 value comes from single points in VASP on r²SCAN's structures and spins, at each charge within 0.5 eV of the lowest in r²SCAN. HSE06's and rev-vdW-DF2's formation energies haven't been checked against measurements.", "r²SCAN": {"program": "VASP, shifted towards our DFT code", "charge": 3, "energy_eV": -3.38}, "HSE06": {"no_value": "It isn't settled in this method."}, "rev-vdW-DF2": {"program": "VASP, shifted towards our DFT code", "charge": 3, "energy_eV": -3.23}, "agreement": {"on_the_sign": "they agree", "spread_eV": 0.15, "spread_as_percent_of_the_mean_size": 5}}, "explaining_quantities": {"about": "These are for the first supercell, and the charges that came out stable, except those whose energy is only an estimate. Each functional relaxes from the last one's structure, and stops once it's predicted to gain under 8 meV more (16 in r²SCAN, after its first step), so distances may be a few hundredths of an Å off its own minimum, or still the last one's. One k-point can split bonds that should be equal, by as much as 6% for a soft centre in a narrow gap, and so a splitting of that size doesn't show a real distortion. A guest's move off its site may be false too. Orbitals are Kohn–Sham ones at the supercell's one k-point, which misses the band edges, and count from that functional's own valence-band top with no correction for the cell's charge, so they aren't transition levels. The nearest atoms needn't all be bonded.", "host_band_edges_on_r²SCAN's_structure_with_the_mean_potentials_aligned": {"r²SCAN": {"valence_band_top_eV": 0.0, "conduction_band_bottom_eV": 1.23}, "HSE06": {"valence_band_top_eV": -0.91, "conduction_band_bottom_eV": 1.63}}, "host_static_permittivity_in_r²SCAN_principal_values": [8.8, 8.8, 9.7], "r²SCAN": {"moments_and_shares": "within VASP's atomic spheres", "nearest_atoms_of_the_replaced_atom_Å": {"O": [1.97, 1.97, 1.97, 1.98]}, "by_charge": {"+3": {"nearest_atoms_Å": {"O": [1.85, 1.86, 1.86, 1.87]}, "guest_off_its_site_Å": 0.04, "largest_move_of_a_host_atom_Å": 0.17, "the_cell's_moment_μB": 0, "highest_filled_orbital": {"eV": -0.17, "percent_on_the_guest": 0}, "lowest_empty_orbital": {"eV": 1.95, "percent_on_the_guest": 2}}, "+2": {"nearest_atoms_Å": {"O": [1.92, 1.93, 1.96, 1.98]}, "guest_off_its_site_Å": 0.14, "largest_move_of_a_host_atom_Å": 0.16, "percent_of_the_trapped_carrier_on_the_guest": 75}}}, "HSE06": {"moments_and_shares": "Hirshfeld's and Voronoi's, in our DFT code", "nearest_atoms_of_the_replaced_atom_Å": {"O": [1.97, 1.97, 1.97, 1.98]}, "by_charge": {"+3": {"is_settled": false, "nearest_atoms_Å": {"O": [1.85, 1.86, 1.86, 1.86]}, "guest_off_its_site_Å": 0.03, "largest_move_of_a_host_atom_Å": 0.17, "the_cell's_moment_μB": 0, "highest_filled_orbital": {"eV": -0.21, "percent_on_the_guest": 0}, "lowest_empty_orbital": {"eV": 3.24, "percent_on_the_guest": 2}}, "+2": {"is_settled": false, "nearest_atoms_Å": {"O": [1.9, 1.91, 1.95, 1.98]}, "guest_off_its_site_Å": 0.16, "largest_move_of_a_host_atom_Å": 0.15, "the_cell's_moment_μB": 1, "moment_on_the_guest_μB": 0.77, "highest_filled_orbital": {"eV": 2.26, "percent_on_the_guest": 63}, "lowest_empty_orbital": {"eV": 3.29, "percent_on_the_guest": 2}}}}, "DD-RSH-CAM": {"moments_and_shares": "Hirshfeld's and Voronoi's, in our DFT code", "nearest_atoms_of_the_replaced_atom_Å": {"O": [1.97, 1.97, 1.97, 1.98]}, "by_charge": {"+3": {"is_settled": false, "nearest_atoms_Å": {"O": [1.84, 1.84, 1.85, 1.85]}, "guest_off_its_site_Å": 0.03, "largest_move_of_a_host_atom_Å": 0.18, "the_cell's_moment_μB": 0, "highest_filled_orbital": {"eV": -0.23, "percent_on_the_guest": 0}, "lowest_empty_orbital": {"eV": 4.62, "percent_on_the_guest": 2}}, "+2": {"is_settled": false, "nearest_atoms_Å": {"O": [1.9, 1.91, 1.96, 1.97]}, "guest_off_its_site_Å": 0.15, "largest_move_of_a_host_atom_Å": 0.15, "the_cell's_moment_μB": 1, "moment_on_the_guest_μB": 0.79, "highest_filled_orbital": {"eV": 2.4, "percent_on_the_guest": 64}, "lowest_empty_orbital": {"eV": 4.68, "percent_on_the_guest": 2}}}}}, "structure": {"host": {"relaxed_in": "r²SCAN", "relaxed_by": "our DFT code", "cell": {"a": 3.235, "c": 5.212}, "sites": [["Zn", "2b", "1/3", "2/3", 0], ["O", "2b", "1/3", "2/3", 0.3796]], "starting_structure": "a measured one from the Crystallography Open Database"}, "defect_in_r²SCAN": {"supercell_vectors_Å": [[9.706, 0.0, 0.0], [4.853, 8.406, 0.0], [0.0, 0.0, 10.423]], "the_16_nearest_atoms_from_the_guest_by_charge_Å": {"+3": [["O", 0.0, 0.0, 1.85], ["O", 1.55, -0.88, -0.56], ["O", 0.01, 1.78, -0.55], ["O", -1.55, -0.89, -0.56], ["O", -0.01, 0.0, -3.08], ["Zn", 1.66, -0.96, -2.73], ["Zn", 0.0, 1.92, -2.73], ["Zn", -1.67, -0.96, -2.73], ["Zn", -3.34, 0.05, 0.06], ["Zn", -1.63, -2.92, 0.06], ["Zn", 1.65, -2.91, 0.07], ["Zn", 3.35, 0.05, 0.07], ["Zn", 1.72, 2.88, 0.07], ["Zn", -1.7, 2.89, 0.07], ["Zn", 1.72, -1.0, 2.74], ["Zn", 0.0, 1.99, 2.74]], "+2": [["O", -1.65, -0.86, -0.46], ["O", 1.68, -0.82, -0.48], ["O", 0.04, 1.89, -0.53], ["O", 0.01, 0.01, 1.98], ["O", 0.01, 0.04, -2.96], ["Zn", -1.67, -0.91, -2.58], ["Zn", 1.7, -0.9, -2.58], ["Zn", 0.02, 1.98, -2.6], ["Zn", 1.68, -2.81, 0.14], ["Zn", -1.64, -2.84, 0.15], ["Zn", -3.32, 0.12, 0.17], ["Zn", -1.63, 2.91, 0.13], ["Zn", 1.69, 2.9, 0.15], ["Zn", 3.36, 0.12, 0.17], ["Zn", 0.01, 1.93, 2.77], ["Zn", 1.68, -0.91, 2.79]]}}}, "notes": {"on all the methods": ["Charges from +3 to +1 were calculated, in a supercell of 72 atoms whose images lie 9.7 Å apart. There, at one mean-value k-point, away from Γ, VASP relaxed 14 defect structures with PBEsol, and then, with r²SCAN, the best at each charge that the defect held. A relaxation stops, often at its first step in the second functional, once it is predicted to gain under 4 meV more in the first or 8 meV in the second (16 after its first step), and that gain is counted. One that runs out of steps may have up to 50 meV left. The size correction (after Kumagai and Oba) uses a static permittivity of 8.8 to 9.7 by axis. Of the structures in PBEsol, 4 began from random distortions, at a charge of +3. Where PBEsol left other forms near the best there, the lowest few were relaxed in r²SCAN too. That stage found no clearly lower state that is counted.", "Only the nearest neighbours are listed, so longer bonds may be left out.", "Every value leaves out spin–orbit coupling, which in r²SCAN narrows the host's gap by 0.02 eV (2%).", "The host was relaxed with its symmetry kept. On a coarser k-mesh that both codes took, VASP's gap with the supercell's PAW files differs from our DFT code's in HSE06 by −0.058 eV (−2.3%), and in DD-RSH-CAM by −0.083 eV (−2.1%). The conduction-band bottom is set by our DFT code's gap, so depths below it from VASP's cells would change by as much against VASP's own.", "DD-RSH-CAM's share of exact exchange comes from the electronic permittivity in r²SCAN, and wasn't made self-consistent. Fitted to the screening in the random-phase approximation on r²SCAN's bands, its inverse range is 1.40 Å⁻¹.", "The search can still miss a lower structure. In 91 settled defects of a random sample, twelve further random starting structures at each charge that they held lowered the least energy at some Fermi level by over 0.1 eV in 11, in r²SCAN's first supercell. The median of those falls was 0.4 eV (17% of the gap), and the largest 1.9 eV. Counting unstable charges too, 27 of 424 states fell by over 0.1 eV. This record's values include no such further random structures.", "To scale any error here, 0.1 eV is 3.9% of this crystal's gap in HSE06. The tests and other runs of ours that the methods' notes cite mostly used earlier builds of the programs."], "on r²SCAN": ["Aligned by the mean electrostatic potential, HSE06's valence-band top lies 0.92 eV below r²SCAN's, and its conduction-band bottom 0.40 eV above r²SCAN's, whose gap is 1.23 eV with the supercell's settings. Unless it is said below, a deep level stays put while those edges move, so its depth changes by that edge's shift.", "With r²SCAN, VASP also relaxed the states that are stable or nearly so in a larger supercell, of 140 atoms whose images lie 12.4 Å apart, and corrected them likewise. That changed their energies by −0.13 eV at +3 and −0.09 eV at +2 with the electron trapped. The results include those changes, while the structures and the relaxation that follows a capture are the first cell's. Any other charge takes the change of the nearest one that was repeated without a trapped carrier. Counting from the valence-band top, the first cell alone gave (+3/+2) at 1.85 eV; (+2/+1) not settled; (+1/0) not settled. A still larger cell might move the formation energy by up to as much again, either way.", "At the level (+3/+2) the electron is localised on a single Nb (one with 4 O neighbours). Its energy is taken from the orbital that it fills, in the distorted cell with that orbital empty, since r²SCAN would spread it out, and moves with the conduction-band bottom from r²SCAN to HSE06. The level (+2/+1) isn't given: a further electron may well be held like the one before it, but this method can't show how deeply. It isn't known whether the defect can turn negative.", "At a charge of +3, it has 4 O at 1.86 Å, where Zn had 4 O at 1.97 Å. At a charge of +2 the defect has the localised electron. 75% of its orbital is on one Nb. The Nb's 4 bonds to O, of 1.86 Å, lengthen by between 0.05 and 0.12 Å.", "The atoms then move, by 2.4 amu^½ Å in mass-weighted distance, and give 0.95 eV to phonons, so the emission peaks at 0.94 eV. Of that relaxation, 0.32 eV is the correction for the cell's size, mostly for the ions' polarisation beyond it. The motion and its forces are only those within the cell. By the forces that set off that motion, the phonons' mean energy is 70 meV, and so the Huang–Rhys factor is 14. That makes the band 0.61 eV wide at half its height in the cold, and 0.65 eV at 300 K. The two states' parabolas cross 0.23 eV up, which is the classical barrier to capture without light. Any error in HSE06's gap passes into these energies. Stiff modes rule the phonons' mean energy, so the Huang–Rhys factor is a lower bound. This isn't the light of a transition within Nb's own d or f shells, which wasn't calculated. In our tests of an earlier version of this method in GaN, emission peaks were 0.15 to 0.9 eV too low, or 4 to 26% of its gap.", "Where Nb has a partly filled d or f shell, its levels are less sure, since r²SCAN misplaces such a shell.", "Whether a charge more negative than +1 is stable isn't known, since that turns on an energy that this method can't give.", "These numbers aren't settled, and are only for information. With the Fermi level at the valence-band top, the formation energy came out at −2.89 eV or less at a charge of +1 and −0.38 eV or less at 0. A bound isn't a run's energy, but that of the next charge with a weakly bound carrier added.", "The size correction reaches 2.6 eV in the first supercell, so the energy at a charge of +3 is less sure. HSE06 often makes so wide a gap too narrow, by a few tenths of an eV or, in the widest, by over 2 eV, so levels may lie further from one edge or both than is given, and one just inside the true gap may be missed. The edges' error also passes into the formation energies of charged states, and of those with a shallow or localised carrier.", "The formation energies count from the elements at 0 K, and not from a real growth, since a compound that limits that is held out so that predictions can be checked on it. So they don't tell how readily the defect forms, and may be below zero."], "on HSE06": ["Our DFT code then relaxed the perfect cell and two of the defect's structures in HSE06, on the same lattice. The perfect cell's atoms moved by up to 0.01 Å, which gained 0.00 eV, and the defect's structures were given the same moves beforehand. The valence-band top and the gap of 2.54 eV are HSE06's by our DFT code for the crystal's own cell, whose atoms were relaxed likewise, but on a k-mesh and with its symmetry kept. That hardly changed the gap.", "At each structure's end our DFT code searched for a lower electronic state, with the net spin free. The atoms were held in that search, so it can miss a state that is lower only once they have moved. For the states that count it found none more than 0.03 eV lower.", "With r²SCAN, VASP also relaxed the states that are stable or nearly so in a larger supercell, of 140 atoms whose images lie 12.4 Å apart, and corrected them likewise. That changed their energies by −0.13 eV at +3 and −0.09 eV at +2. HSE06 wasn't run in that cell, and its energies at those charges are given the same changes. Any other charge takes the change of the nearest one that was repeated without a trapped carrier. Where its own electron is spread and not trapped, that state takes the change of the one without it.", "As the Fermi level rises through the gap, the defect's charge seems to go from +3 to +2, then +1, then 0. (+3/+2) lies 2.20 eV above the valence-band top and 0.34 eV below the conduction-band bottom. (+2/+1) isn't settled: at a charge of +1, a further electron may well be held like the one before it, but this method can't show by how much. (+1/0) isn't settled: at a charge of +1, a further electron may well be held like the one before it, but this method can't show by how much. It isn't known whether the defect can turn negative.", "That study's energy at a charge of +2 isn't plain r²SCAN's, whose self-interaction tends to spread a carrier. The trapped electron's energy is taken from its orbital, as calculated in the same structure without that carrier. Not all of that study's levels are settled.", "At a charge of +3, it has 4 O at 1.85 Å, where Zn had 4 O at 1.97 Å. At a charge of +2, with one unpaired electron and 78% of the atoms' spin on one Nb, it has 4 O at 1.90 to 1.98 Å, where Zn had 4 O at 1.97 Å.", "The defect's own relaxation in HSE06 gained 0.02 eV at +3 and 0.01 eV at +2. With self-interaction taken out, the study in r²SCAN traps an electron 0.65 eV from the conduction-band bottom, at a charge of +2. Methods can differ by half an eV or more on such a carrier, even on one structure.", "At a charge of +2 the defect can capture a hole from the valence-band top, which frees 2.20 eV. The atoms then move, by 2.6 amu^½ Å in mass-weighted distance, and give 1.13 eV to phonons, so the emission peaks at 1.07 eV. Of that relaxation, 0.33 eV is the correction for the cell's size, mostly for the ions' polarisation beyond it. The motion and its forces are only those within the cell. By the forces that set off that motion, the phonons' mean energy is 71 meV, and so the Huang–Rhys factor is 16. That makes the band 0.67 eV wide at half its height in the cold, and 0.71 eV at 300 K. The two states' parabolas cross 0.25 eV up, which is the classical barrier to capture without light. Any error in HSE06's gap passes into these energies. Stiff modes rule the phonons' mean energy, so the Huang–Rhys factor is a lower bound. This isn't the light of a transition within Nb's own d or f shells, which wasn't calculated. This hybrid's light, as it's calculated here, wasn't checked against measurement.", "Where Nb has a partly filled d or f shell, its levels are less sure, since its starting structures and spins come from semilocal functionals, and a hybrid too can misplace such a shell.", "HSE06 often makes so wide a gap too narrow, by a few tenths of an eV or, in the widest, by over 2 eV, so levels may lie further from one edge or both than is given, and one just inside the true gap may be missed."], "on DD-RSH-CAM": ["Our DFT code then relaxed the perfect cell and two of the defect's structures in DD-RSH-CAM, on the same lattice. The perfect cell's atoms moved by up to 0.01 Å, which gained 0.01 eV, and the defect's structures were given the same moves beforehand. The valence-band top and the gap of 3.94 eV are DD-RSH-CAM's by our DFT code for the crystal's own cell, whose atoms were relaxed likewise, but on a k-mesh and with its symmetry kept. That hardly changed the gap. DD-RSH-CAM's share of exact exchange falls from 100% at short range to 23% at long range, which is the inverse of the crystal's electronic permittivity, and is half way between at 0.3 Å.", "At each structure's end our DFT code searched for a lower electronic state, with the net spin free. The atoms were held in that search, so it can miss a state that is lower only once they have moved. For the states that count it found none more than 0.03 eV lower.", "With r²SCAN, VASP also relaxed the states that are stable or nearly so in a larger supercell, of 140 atoms whose images lie 12.4 Å apart, and corrected them likewise. That changed their energies by −0.13 eV at +3 and −0.09 eV at +2. DD-RSH-CAM wasn't run in that cell, and its energies at those charges are given the same changes. Any other charge takes the change of the nearest one that was repeated without a trapped carrier. Where its own electron is spread and not trapped, that state takes the change of the one without it.", "As the Fermi level rises through the gap, the defect's charge seems to go from +3 to +2, then +1, then 0. (+3/+2) lies 3.13 eV above the valence-band top and 0.81 eV below the conduction-band bottom. (+2/+1) isn't settled: at a charge of +1, a further electron may well be held like the one before it, but this method can't show by how much. (+1/0) isn't settled: at a charge of +1, a further electron may well be held like the one before it, but this method can't show by how much. It isn't known whether the defect can turn negative.", "That puts (+3/+2) 0.65 eV below HSE06's conduction-band bottom. That study's energy at a charge of +2 isn't plain r²SCAN's, whose self-interaction tends to spread a carrier. The trapped electron's energy is taken from its orbital, as calculated in the same structure without that carrier. Not all of that study's levels are settled.", "At a charge of +3, it has 4 O at 1.84 Å, where Zn had 4 O at 1.97 Å. At a charge of +2, with one unpaired electron and 79% of the atoms' spin on one Nb, it has 4 O at 1.90 to 1.97 Å, where Zn had 4 O at 1.97 Å.", "The defect's own relaxation in DD-RSH-CAM gained 0.06 eV at +3 and 0.03 eV at +2. With self-interaction taken out, the study in r²SCAN traps an electron 0.65 eV from the conduction-band bottom, at a charge of +2. Methods can differ by half an eV or more on such a carrier, even on one structure.", "At a charge of +2 the defect can capture a hole from the valence-band top, which frees 3.13 eV. The atoms then move, by 2.5 amu^½ Å in mass-weighted distance, and give 1.38 eV to phonons, so the emission peaks at 1.75 eV. Of that relaxation, 0.34 eV is the correction for the cell's size, mostly for the ions' polarisation beyond it. The motion and its forces are only those within the cell. By the forces that set off that motion, the phonons' mean energy is 78 meV, and so the Huang–Rhys factor is 18. That makes the band 0.77 eV wide at half its height in the cold, and 0.81 eV at 300 K. The two states' parabolas cross 0.55 eV up, which is the classical barrier to capture without light. Any error in DD-RSH-CAM's gap passes into these energies. Stiff modes rule the phonons' mean energy, so the Huang–Rhys factor is a lower bound. This isn't the light of a transition within Nb's own d or f shells, which wasn't calculated. This hybrid's light, as it's calculated here, wasn't checked against measurement.", "Where Nb has a partly filled d or f shell, its levels are less sure, since its starting structures and spins come from semilocal functionals, and a hybrid too can misplace such a shell.", "In our tests on oxides of Zn, Cd or main-group metals, DD-RSH-CAM's gap was usually wider than the measured one, in nine of them by 0.7 eV on average. So this gap may be too wide, and levels may lie nearer one edge or both than is given."]}, "run_times": ["HSE06 single point, with a search for lower states, in our DFT code (72 atoms): 217 s on 8 vCPUs (AMD EPYC).", "HSE06 relaxation, with a search for lower states, in our DFT code (72 atoms): 137 s on 8 vCPUs (AMD EPYC).", "HSE06 band edges of the host in our DFT code (4 atoms): 7 s on 16 vCPUs (AMD EPYC).", "HSE06 relaxation of the host's own cell in our DFT code (4 atoms): 24 s on 8 vCPUs (Intel Xeon).", "HSE06 band edges of the host in our DFT code (4 atoms): 31 s on 8 vCPUs (Intel Xeon).", "HSE06 relaxation, with a search for lower states, in our DFT code, 2 runs (72 atoms): 16 to 28 s each on one H100.", "DD-RSH-CAM single point, with a search for lower states, in our DFT code (72 atoms): 311 s on 8 vCPUs (AMD EPYC).", "DD-RSH-CAM relaxation, with a search for lower states, in our DFT code (72 atoms): 222 s on 8 vCPUs (AMD EPYC).", "DD-RSH-CAM band edges of the host in our DFT code (4 atoms): 9 s on 16 vCPUs (AMD EPYC).", "DD-RSH-CAM relaxation of the host's own cell in our DFT code (4 atoms): 46 s on 8 vCPUs (Intel Xeon).", "DD-RSH-CAM band edges of the host in our DFT code (4 atoms): 44 s on 8 vCPUs (Intel Xeon).", "DD-RSH-CAM relaxation, with a search for lower states, in our DFT code, 2 runs (72 atoms): 26 to 57 s each on one H100.", "HSE06 single point, with a search for lower states, in our DFT code (72 atoms): 12 s on one H100.", "DD-RSH-CAM single point, with a search for lower states, in our DFT code (72 atoms): 14 s on one H100.", "HSE06 single point of a reference in our DFT code, 2 runs (1 to 2 atoms): 20 to 28 s each on 8 vCPUs (AMD EPYC).", "r²SCAN single point, with a search for lower states, in our DFT code, 3 runs (72 atoms): 30 to 124 s each on 8 vCPUs (AMD EPYC, Intel Xeon).", "r²SCAN single point of a reference in our DFT code, 2 runs (1 to 2 atoms): 5 to 6 s each on 8 vCPUs (AMD EPYC)."]}